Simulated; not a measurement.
{"formula": "C6H4N3NaO3S", "space_group": "P2_1/c", "property": "electric field gradients and quadrupole couplings", "method": {"name": "r²SCAN+rVV10", "program": "dft", "known_error": "In our tests on 74 crystals, 83 quadrupole couplings of various elements lay typically 10% from the measured ones, and within 25% four times in five, though small ones can be far off."}, "notes": ["The gradients are for atoms at rest. Vzz is the tensor's principal value of largest size. A coupling is the size of eQVzz/h, for the isotope's tabulated quadrupole moment Q (Stone, IAEA, INDC(NDS)-0833, 2021). A site's number counts its element's sites in the structure's order.", "Our tests had no ²H, and no ¹⁴N in a molecule. Where water or a CH₃, NH₃ or NH₄ group turns, a measured coupling is an average, and can be far smaller.", "The remaining notes are on the crystal's structure and ground state.", "The gap in r²SCAN+rVV10 is typically 20 to 30% too narrow, by our tests."], "caution": "Some of these results are doubtful; see the notes after them.", "structure": {"cell": {"a": 17.652, "b": 8.207, "c": 5.813, "beta": 92.23}, "sites": [["Na", "4e", 0.0185, 0.1866, 0.1328], ["C", "4e", 0.1957, 0.5036, 0.2415], ["C", "4e", 0.2117, 0.586, 0.4475], ["C", "4e", 0.2521, 0.0822, 0.6322], ["C", "4e", 0.2847, 0.5842, 0.5437], ["C", "4e", 0.3253, 0.0851, 0.7291], ["C", "4e", 0.3415, 0.0018, 0.9347], ["O", "4e", 0.0539, 0.0558, 0.8113], ["O", "4e", 0.0804, 0.672, 0.0696], ["O", "4e", 0.1005, 0.1067, 0.4308], ["N", "4e", 0.4166, 0.0126, 0.0247], ["N", "4e", 0.4336, 0.5685, 0.6971], ["N", "4e", 0.4567, 0.6371, 0.8533], ["H", "4e", 0.1673, 0.651, 0.5323], ["H", "4e", 0.2385, 0.1472, 0.4738], ["H", "4e", 0.297, 0.6482, 0.7043], ["H", "4e", 0.3701, 0.1518, 0.6483], ["S", "4e", 0.1015, 0.5042, 0.1267]], "relaxed_in": "r²SCAN+rVV10", "starting_structure": "a measured one from the Crystallography Open Database"}, "values": {"sites": {"Na": {"Vzz_1e21_V_per_m2": 0.34, "asymmetry": 0.04, "Vzz_axis": "at 69° to its shortest bond (to O)", "isotope": "23Na", "quadrupole_coupling_size_MHz": 0.847, "highest_NQR_line_MHz": 0.424}, "C1": {"Vzz_1e21_V_per_m2": -1.96, "asymmetry": 0.2}, "C2": {"Vzz_1e21_V_per_m2": 3.51, "asymmetry": 0.27}, "C3": {"Vzz_1e21_V_per_m2": 3.26, "asymmetry": 0.17}, "C4": {"Vzz_1e21_V_per_m2": 2.19, "asymmetry": 0.28}, "C5": {"Vzz_1e21_V_per_m2": 2.31, "asymmetry": 0.24}, "C6": {"Vzz_1e21_V_per_m2": -3.3, "asymmetry": 0.05}, "O1": {"Vzz_1e21_V_per_m2": 12.6, "asymmetry": 0.12, "isotope": "17O", "quadrupole_coupling_size_MHz": 7.79, "highest_NQR_line_MHz": 2.33}, "O2": {"Vzz_1e21_V_per_m2": 12.4, "asymmetry": 0.14, "isotope": "17O", "quadrupole_coupling_size_MHz": 7.67, "highest_NQR_line_MHz": 2.29}, "O3": {"Vzz_1e21_V_per_m2": 12.1, "asymmetry": 0.07, "isotope": "17O", "quadrupole_coupling_size_MHz": 7.47, "highest_NQR_line_MHz": 2.24}, "N1": {"Vzz_1e21_V_per_m2": 10.2, "asymmetry": 0.18, "isotope": "14N", "quadrupole_coupling_size_MHz": 5.02, "highest_NQR_line_MHz": 3.99}, "N2": {"Vzz_1e21_V_per_m2": 1.68, "asymmetry": 0.46, "isotope": "14N", "quadrupole_coupling_size_MHz": 0.829, "highest_NQR_line_MHz": 0.717}, "N3": {"Vzz_1e21_V_per_m2": 4.62, "asymmetry": 0.13, "isotope": "14N", "quadrupole_coupling_size_MHz": 2.28, "highest_NQR_line_MHz": 1.79}, "H1": {"Vzz_1e21_V_per_m2": 2.7, "asymmetry": 0.07, "isotope": "2H", "quadrupole_coupling_size_MHz": 0.187, "highest_NQR_line_MHz": 0.143}, "H2": {"Vzz_1e21_V_per_m2": 2.83, "asymmetry": 0.05, "isotope": "2H", "quadrupole_coupling_size_MHz": 0.196, "highest_NQR_line_MHz": 0.149}, "H3": {"Vzz_1e21_V_per_m2": 2.83, "asymmetry": 0.09, "isotope": "2H", "quadrupole_coupling_size_MHz": 0.196, "highest_NQR_line_MHz": 0.151}, "H4": {"Vzz_1e21_V_per_m2": 2.85, "asymmetry": 0.07, "isotope": "2H", "quadrupole_coupling_size_MHz": 0.197, "highest_NQR_line_MHz": 0.151}, "S": {"Vzz_1e21_V_per_m2": -1.63, "asymmetry": 0.85, "isotope": "33S", "quadrupole_coupling_size_MHz": 2.74, "highest_NQR_line_MHz": 1.52}}}, "ground_state": {"method": "r²SCAN+rVV10", "program": "dft", "energy_above_hull_meV_per_atom": 307, "magnetic_order": "none"}, "notes_on_the_results": {"notes": ["Among the atoms of Na, Vzz lies along 2 different directions.", "Where the asymmetry is near 1, Vzz's sign and axis say little."]}, "run_times": {"this_property": ["r²SCAN+rVV10 single point with electric field gradients (72 atoms, 56 k-points): 28 s on 16 vCPUs (AMD EPYC)."]}}